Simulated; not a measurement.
{"what": "the Ge 2p and Si 2p XPS lines at a defect", "defect": "a vacancy of Si", "place": "0.7 Å into the Si₀.₇₅Ge₀.₂₅ from interface 1, the (001) interface of Si₀.₇₅Ge₀.₂₅ under Si", "stack": "Si₀.₇₅Ge₀.₂₅ on Si(001)", "series": ["XPS lines: the Si vacancy in a stack of Si₀.₇₅Ge₀.₂₅ on Si(001), by its depth at interface 1, the (001) interface of Si₀.₇₅Ge₀.₂₅ under Si"], "model": "The clean cell has 240 atoms and is 12.2 × 12.2 Å in the plane. It repeats 17 Å of Si₀.₇₅Ge₀.₂₅ and 16 Å of Si, with no vacuum. The cell is a coherent (001) superlattice of 17 Å of Si₀.₇₅Ge₀.₂₅ and 16 Å of Si, with Si's r²SCAN lattice constant in the plane (a = 5.444 Å). The Si₀.₇₅Ge₀.₂₅ is compressed by 0.9%. The alloy is quasi-random, with nearly its mean composition in each plane, and its band edges are those of a small cell that was chosen to match larger random ones'. It was built from the ideal lattices, and r²SCAN relaxed its atoms and, with the alloy ordered, its period.", "method": "XPS binding energies by ΔSCF in VASP 6.6.1, with plane waves to 420 eV and PAW potentials, in the screened hybrid HSE06, the meta-GGA r²SCAN and the GGA PBEsol, each self-consistent. A binding energy is the total energy with one core electron taken from one atom, less the ground state's, with the atoms held. The valence electrons relax about the hole. The hole is spherical and has no spin, and the other core electrons are frozen, so there are no multiplets, spin–orbit splittings, satellites or widths. The structures were relaxed beforehand in our DFT code's HSE06. The runs have the one k-point (¼, ¼, ¼). The electron leaves the cell, and the hole's periodic images are removed by this study's own solution of Komsa and Pasquarello's model, with the layers' calculated optical permittivities. That leaves a lone hole at its nearest interface, with the thick layer on each side going on for ever, and with any layer of under 8.5 Å between them as it is. No layer has free carriers. The defect has the lowest form that a search found near its site, from starts that were built by rule or proposed by learned potentials. It's named as it was built, and its bonds show what it became. Only a few of the added and near atoms have a hole. Most near ones were picked for a bond to an added atom or for the largest change of their potential in our DFT code, so they aren't typical. Each charge has the spin that a search for lower electronic states found in our DFT code, and keeps it with the hole. Of the charges that stayed at the defect, those given are up to three that HSE06 has lowest as the Fermi level crosses the gap of Si₀.₇₅Ge₀.₂₅, with the one at its top, and the neutral one of a bare O vacancy. None under −4 was tried, and those over +4 only for some impurities and added protons. The defect's own images are removed by that model too, with static permittivities, and its cell is lined up with the clean stack at the far atoms. The PAW files are Ge_d_GW and Si_GW. VASP's warning from BRMIX comes once, as a charged cell's run starts from neutral atoms' densities, and is harmless there. Where mixing didn't settle, a run went on by direct minimisation, and any error from FEXCP is that first try's.", "known_errors": "Against measurements, this study's HSE06 values (r²SCAN's at metals) were off on average by 0.32 eV (28.4%) in 55 shifts of atoms at interfaces or defects (with the right sign in 50 of the 51 of 0.3 eV or more), 0.33 eV (12.1%) in 16 shifts between layers (with the right sign in 16 of the 16 of 0.3 eV or more) and 0.42 eV (42% of a typical shift of 1 eV) in 38 lines counted from another element's or from a metal's Fermi level. Our marks are 25% with nine right signs in ten for each of the first two groups, and 0.5 eV for the third. By those, the first misses. Without GeO₂'s values, whose miss led us to change Ge's PAW file, the first group was 0.29 eV (26.6%) off, and the first misses. 49 more measured values have no calculated one. A measured peak's assignment to a bonding is itself often inferred, and some were measured on another shell, as Ga's and Ge's 3d. Of the shifts in the first two groups, Ge's 5 were 0.70 eV (39%) off, too small; Si's 36 were 0.20 eV (10.8%) off. As a test of the frozen core, HSE06's shifts between gas molecules were set against all-electron ΔSCF in PySCF: Ge 2p was, on average over 4 shifts, 0.04 eV (1%) too large; Si 2p was, on average over 5 shifts, 0.26 eV (12%) too large. In r²SCAN, a cell of twice the area moved six shifts in three clean stacks by up to 0.04 eV (4% of a shift of 1 eV), and a 4 × 4 mesh of k-points by up to 0.01. A shift between two layers includes this model's interface dipole. Its error can only be judged from the band offsets, which have the functional's own error too. In our DFT code's HSE06 its barrier for holes from Si₀.₇₅Ge₀.₂₅ into Si, as a mean over its interfaces, is 0.04 eV (21%) over the median of 4 laboratories' measurements. Over this study's defects the size checks average 0.02, 0.03 and 0.07 eV at charges 0, ±1 and ±2 (about 9, 3 and 6% of the initial-state changes), though far-reaching forms have none. At ±3 and ±4, where few have one, the correction for the defect's images averages 0.4 eV (25%). No higher charge has one, so those are the least sure. ", "notes": ["In HSE06 and r²SCAN the hole on Si102 in charge −1 moves the unpaired electrons among the defect's atoms, which is counted in its screening, though sudden photoemission need not do that.", "An unpaired electron splits the lines of the atoms that it lies on, and the values are of the mean.", "That is so in PBEsol for Si102 in charge 0.", "No value is given where the hole pulls an empty level under the filled ones, and draws electrons into it, which sudden photoemission need not do. That is so in PBEsol for Si102 in charge −1."], "conventions": "A shift is positive where the binding energy is higher, and counts from a layer's mean line in the clean stack: Ge 2p and Si 2p from that of the Si₀.₇₅Ge₀.₂₅. A mean line is that of the layer's regular inner atoms, with their mean initial state and the mean screening of up to three of them. A shift's initial-state part is that of the core's Kohn–Sham level in the ground state, and its final-state part is the rest, which comes from how the hole is screened. Each binding energy is calculated as a difference from the same line in a gas, and put on an absolute scale by the measured Si 2p at 107.3 eV in SiH₄ (as given in Ozaki, arXiv:1607.05544, 2016). A shift uses no measured value. The valence edge of Si₀.₇₅Ge₀.₂₅ is its bulk's, at the layer's middle in the clean stack, in each functional's own bands, and a crystal's includes spin–orbit coupling. Its distance from this cell's last filled level is our DFT code's, with r²SCAN's for PBEsol. A measurement from the Fermi level is higher by that level's height over the edge. An IAO charge is an atom's charge in our DFT code's intrinsic atomic orbitals, in HSE06, without the hole. Atoms keep their numbers in the clean stack. A depth counts from the plane that divides two layers, which an interface's own atoms can lie on either side of. Interface 1 is the (001) interface of Si₀.₇₅Ge₀.₂₅ under Si. Interface 2 is the (001) interface of Si under Si₀.₇₅Ge₀.₂₅. Added atoms follow the last. A change is an atom's binding energy with the defect, less its own in the clean stack. Places in Å count from the defect's centre, with z across the layers. A size check is what a cell of twice the area, relaxed again, would add to a line's initial-state part, going by the potential at that atom in our DFT code's HSE06. The values don't include it.", "mean_lines_of_the_clean_stack": [{"line": "Si 2p", "layer": "Si₀.₇₅Ge₀.₂₅", "inner_atoms": 60, "of_which_a_hole_counts_in_the_mean": 1, "shift_eV": "the zero", "Si 2p binding energy from the valence edge of Si₀.₇₅Ge₀.₂₅, eV": {"HSE06": 99.37, "r²SCAN": 99.5, "PBEsol": 99.82}, "standard_deviation_of_their_initial_state_shifts_in_PBEsol_eV": 0.05, "slope_of_the_layer's_initial_state_shifts_along_z_in_PBEsol_eV_per_nm": 0.0, "part of the line that is screening by the other layers, in the continuum model, eV": 0.0}, {"line": "Ge 2p", "layer": "Si₀.₇₅Ge₀.₂₅", "inner_atoms": 20, "of_which_a_hole_counts_in_the_mean": 1, "shift_eV": "the zero", "Ge 2p binding energy from the valence edge of Si₀.₇₅Ge₀.₂₅, less that of gaseous GeH₄ from the vacuum, eV": {"HSE06": -7.97, "r²SCAN": -7.83, "PBEsol": -7.58}, "standard_deviation_of_their_initial_state_shifts_in_PBEsol_eV": 0.01, "slope_of_the_layer's_initial_state_shifts_along_z_in_PBEsol_eV_per_nm": 0.0, "part of the line that is screening by the other layers, in the continuum model, eV": 0.0}, {"line": "Si 2p", "layer": "Si", "inner_atoms": 80, "of_which_a_hole_counts_in_the_mean": 1, "shift_eV": {"HSE06": 0.0, "r²SCAN": 0.0, "PBEsol": 0.0}, "Si 2p binding energy from the valence edge of Si₀.₇₅Ge₀.₂₅, eV": {"HSE06": 99.37, "r²SCAN": 99.5, "PBEsol": 99.81}, "standard_deviation_of_their_initial_state_shifts_in_PBEsol_eV": 0.0, "slope_of_the_layer's_initial_state_shifts_along_z_in_PBEsol_eV_per_nm": 0.0, "part of the line that is screening by the other layers, in the continuum model, eV": 0.0}], "the_same_atoms_in_the_clean_stack": [{"atom": "Ge106", "place": "2.1 Å into the Si₀.₇₅Ge₀.₂₅ from interface 1", "bonds_angstrom": {"Si96": 2.394, "Si117": 2.396, "Si113": 2.399, "Si94": 2.399}, "iao_charge": -0.09, "Ge 2p shift, eV": {"HSE06": 0.03, "r²SCAN": 0.02, "PBEsol": 0.02}, "parts_of_PBEsol's_shift_eV": {"initial_state": 0.01, "final_state": 0.01}}, {"atom": "Si102", "place": "2.1 Å into the Si₀.₇₅Ge₀.₂₅ from interface 1", "bonds_angstrom": {"Si117": 2.354, "Si97": 2.36, "Si112": 2.36, "Si92": 2.36}, "iao_charge": 0.0, "Si 2p shift, eV": {"HSE06": 0.01, "r²SCAN": 0.01, "PBEsol": 0.01}, "parts_of_PBEsol's_shift_eV": {"initial_state": -0.02, "final_state": 0.03}}, {"atom": "Ge111", "place": "0.7 Å into the Si₀.₇₅Ge₀.₂₅ from interface 1", "bonds_angstrom": {"Si109": 2.383, "Si129": 2.39, "Si101": 2.392, "Si121": 2.393}, "iao_charge": -0.09, "Ge 2p shift, eV": {"HSE06": -0.02, "r²SCAN": -0.02, "PBEsol": -0.02}, "parts_of_PBEsol's_shift_eV": {"initial_state": -0.03, "final_state": 0.01}}], "with_the_defect": [{"charge": "0", "net_spin_moment_mu_B": 0, "Fermi levels at which our DFT code's HSE06 has it lowest of the charges that stayed at the defect, in eV over the valence edge of Si₀.₇₅Ge₀.₂₅ where that layer comes nearest, in a gap of 0.91 eV": [0.0, 0.48], "place": "0.7 Å into the Si₀.₇₅Ge₀.₂₅ from interface 1", "atoms_with_a_hole": [{"atom": "Ge106", "which": "2.1 Å from the defect's centre", "place": "2.1 Å into the Si₀.₇₅Ge₀.₂₅ from interface 1", "bonds_angstrom": {"Si96": 2.406, "Si94": 2.413, "Si113": 2.557}, "bond_angles_degrees": [100, 101, 108], "iao_charge": -0.09, "Ge 2p shift, eV": {"HSE06": -0.09, "r²SCAN": -0.22, "PBEsol": -0.23}, "parts_of_PBEsol's_shift_eV": {"initial_state": 0.07, "final_state": -0.3}, "change_eV": {"HSE06": -0.11, "r²SCAN": -0.24, "PBEsol": -0.26}, "parts_of_PBEsol's_change_eV": {"initial_state": 0.06, "final_state": -0.32}, "size_check_eV": 0.0}, {"atom": "Si102", "which": "2.1 Å from the defect's centre", "place": "2.1 Å into the Si₀.₇₅Ge₀.₂₅ from interface 1", "bonds_angstrom": {"Si97": 2.356, "Si92": 2.357, "Si112": 2.485}, "bond_angles_degrees": [101, 103, 108], "iao_charge": -0.01, "Si 2p shift, eV": {"HSE06": -0.01, "r²SCAN": -0.15}, "change_eV": {"HSE06": -0.03, "r²SCAN": -0.16}, "size_check_eV": 0.0}, {"atom": "Ge111", "which": "3.6 Å from the defect's centre", "place": "0.6 Å into the Si₀.₇₅Ge₀.₂₅ from interface 1", "bonds_angstrom": {"Si109": 2.404, "Si101": 2.42, "Si129": 2.473, "Si121": 2.552}, "iao_charge": -0.07, "Ge 2p shift, eV": {"HSE06": 0.07, "r²SCAN": 0.02, "PBEsol": 0.0}, "parts_of_PBEsol's_shift_eV": {"initial_state": 0.06, "final_state": -0.06}, "change_eV": {"HSE06": 0.09, "r²SCAN": 0.04, "PBEsol": 0.02}, "parts_of_PBEsol's_change_eV": {"initial_state": 0.09, "final_state": -0.07}, "size_check_eV": -0.01}], "near_atoms_angstrom": {"Si121": [-1.34, -0.49, 1.44], "Si127": [1.39, 0.45, 1.42], "Ge106": [0.47, -1.44, -1.44], "Si102": [-0.49, 1.44, -1.46], "Si114": [3.36, 1.14, 0.03], "Si112": [-1.16, 3.36, -0.05], "Ge111": [-3.35, -1.2, 0.04], "Si113": [1.16, -3.45, -0.03], "Si137": [1.17, 2.39, 2.75], "Si132": [-2.38, 1.18, 2.77], "Si134": [2.39, -1.24, 2.76], "Si97": [1.22, 2.35, -2.8], "Si136": [-1.16, -2.45, 2.75], "Si92": [-2.41, 1.15, -2.8], "Si96": [-1.26, -2.41, -2.8], "Si94": [2.43, -1.19, -2.82], "Si104": [4.17, -0.58, -1.37]}, "PBEsol's initial-state changes of the near atoms' lines, with no hole, eV": {"Si121 2p": 0.42, "Si127 2p": 0.44, "Ge106 2p": 0.06, "Si102 2p": 0.39, "Si114 2p": 0.29, "Si112 2p": 0.27, "Ge111 2p": 0.09, "Si113 2p": 0.23, "Si137 2p": -0.06, "Si132 2p": -0.06, "Si134 2p": -0.07, "Si97 2p": -0.07, "Si136 2p": -0.06, "Si92 2p": -0.06, "Si96 2p": -0.09, "Si94 2p": -0.09, "Si104 2p": -0.01}}, {"charge": "−1", "net_spin_moment_mu_B": 1, "hirshfeld_spins_in_dft's_HSE06": {"Si102": 0.3, "Ge106": 0.13}, "Fermi levels at which our DFT code's HSE06 has it lowest of the charges that stayed at the defect, in eV over the valence edge of Si₀.₇₅Ge₀.₂₅ where that layer comes nearest, in a gap of 0.91 eV": [0.48, 0.69], "place": "0.7 Å into the Si₀.₇₅Ge₀.₂₅ from interface 1", "atoms_with_a_hole": [{"atom": "Ge106", "which": "2.1 Å from the defect's centre", "place": "2.0 Å into the Si₀.₇₅Ge₀.₂₅ from interface 1", "bonds_angstrom": {"Si96": 2.418, "Si94": 2.42, "Si113": 2.48}, "bond_angles_degrees": [100, 101, 102], "iao_charge": -0.25, "Ge 2p shift, eV": {"HSE06": -0.94, "r²SCAN": -0.95, "PBEsol": -0.82}, "parts_of_PBEsol's_shift_eV": {"initial_state": -0.63, "final_state": -0.19}, "change_eV": {"HSE06": -0.97, "r²SCAN": -0.97, "PBEsol": -0.84}, "parts_of_PBEsol's_change_eV": {"initial_state": -0.64, "final_state": -0.2}, "size_check_eV": 0.02}, {"atom": "Si102", "which": "2.2 Å from the defect's centre", "place": "2.1 Å into the Si₀.₇₅Ge₀.₂₅ from interface 1", "bonds_angstrom": {"Si92": 2.351, "Si97": 2.355, "Si112": 2.395}, "bond_angles_degrees": [105, 106, 106], "iao_charge": -0.11, "Si 2p shift, eV": {"HSE06": -0.87, "r²SCAN": -0.88}, "change_eV": {"HSE06": -0.89, "r²SCAN": -0.89}, "size_check_eV": -0.03}, {"atom": "Ge111", "which": "3.5 Å from the defect's centre", "place": "0.6 Å into the Si₀.₇₅Ge₀.₂₅ from interface 1", "bonds_angstrom": {"Si109": 2.399, "Si101": 2.414, "Si129": 2.481, "Si121": 2.562}, "iao_charge": -0.08, "Ge 2p shift, eV": {"HSE06": -0.18, "r²SCAN": -0.21, "PBEsol": -0.2}, "parts_of_PBEsol's_shift_eV": {"initial_state": -0.14, "final_state": -0.06}, "change_eV": {"HSE06": -0.16, "r²SCAN": -0.19, "PBEsol": -0.18}, "parts_of_PBEsol's_change_eV": {"initial_state": -0.11, "final_state": -0.07}, "size_check_eV": 0.0}], "near_atoms_angstrom": {"Si121": [-1.29, -0.45, 1.39], "Si127": [1.33, 0.42, 1.37], "Ge106": [0.51, -1.53, -1.29], "Si102": [-0.56, 1.61, -1.38], "Si114": [3.34, 1.11, 0.01], "Ge111": [-3.33, -1.17, 0.03], "Si112": [-1.22, 3.5, -0.06], "Si113": [1.21, -3.57, -0.06], "Si137": [1.16, 2.38, 2.71], "Si132": [-2.37, 1.19, 2.73], "Si136": [-1.14, -2.43, 2.71], "Si134": [2.37, -1.25, 2.72], "Si97": [1.18, 2.35, -2.77], "Si96": [-1.18, -2.42, -2.76], "Si92": [-2.4, 1.19, -2.78], "Si94": [2.39, -1.26, -2.79], "Si104": [4.16, -0.61, -1.38]}, "PBEsol's initial-state changes of the near atoms' lines, with no hole, eV": {"Si121 2p": 0.28, "Si127 2p": 0.3, "Ge106 2p": -0.64, "Si102 2p": -0.3, "Si114 2p": 0.09, "Ge111 2p": -0.11, "Si112 2p": -0.15, "Si113 2p": -0.23, "Si137 2p": -0.24, "Si132 2p": -0.25, "Si136 2p": -0.23, "Si134 2p": -0.25, "Si97 2p": -0.3, "Si96 2p": -0.36, "Si92 2p": -0.3, "Si94 2p": -0.38, "Si104 2p": -0.21}}, {"charge": "−2", "net_spin_moment_mu_B": 0, "Fermi levels at which our DFT code's HSE06 has it lowest of the charges that stayed at the defect, in eV over the valence edge of Si₀.₇₅Ge₀.₂₅ where that layer comes nearest, in a gap of 0.91 eV": [0.69, 0.91], "place": "0.7 Å into the Si₀.₇₅Ge₀.₂₅ from interface 1", "new_bonds_angstrom": {"Si121–Si127": 2.59}, "atoms_with_a_hole": [{"atom": "Ge106", "which": "2.1 Å from the defect's centre", "place": "1.8 Å into the Si₀.₇₅Ge₀.₂₅ from interface 1", "bonds_angstrom": {"Si96": 2.411, "Si113": 2.412, "Si94": 2.465}, "bond_angles_degrees": [100, 100, 107], "iao_charge": -0.21, "Ge 2p shift, eV": {"HSE06": -1.01, "r²SCAN": -0.99, "PBEsol": -0.87}, "parts_of_PBEsol's_shift_eV": {"initial_state": -0.79, "final_state": -0.08}, "change_eV": {"HSE06": -1.04, "r²SCAN": -1.02, "PBEsol": -0.89}, "parts_of_PBEsol's_change_eV": {"initial_state": -0.8, "final_state": -0.09}, "size_check_eV": 0.02}, {"atom": "Si102", "which": "2.1 Å from the defect's centre", "place": "1.8 Å into the Si₀.₇₅Ge₀.₂₅ from interface 1", "bonds_angstrom": {"Si112": 2.36, "Si92": 2.369, "Si97": 2.444}, "bond_angles_degrees": [101, 102, 108], "iao_charge": -0.08, "Si 2p shift, eV": {"HSE06": -0.81, "r²SCAN": -0.8, "PBEsol": -0.68}, "parts_of_PBEsol's_shift_eV": {"initial_state": -0.49, "final_state": -0.19}, "change_eV": {"HSE06": -0.82, "r²SCAN": -0.81, "PBEsol": -0.68}, "parts_of_PBEsol's_change_eV": {"initial_state": -0.47, "final_state": -0.21}, "size_check_eV": -0.03}, {"atom": "Ge111", "which": "3.5 Å from the defect's centre", "place": "0.7 Å into the Si₀.₇₅Ge₀.₂₅ from interface 1", "bonds_angstrom": {"Si109": 2.39, "Si101": 2.406, "Si129": 2.465, "Si121": 2.705}, "iao_charge": -0.19, "Ge 2p shift, eV": {"HSE06": -0.97, "r²SCAN": -0.95, "PBEsol": -0.83}, "parts_of_PBEsol's_shift_eV": {"initial_state": -0.73, "final_state": -0.1}, "change_eV": {"HSE06": -0.95, "r²SCAN": -0.93, "PBEsol": -0.81}, "parts_of_PBEsol's_change_eV": {"initial_state": -0.7, "final_state": -0.11}, "size_check_eV": 0.01}], "near_atoms_angstrom": {"Si121": [-0.89, -0.26, 0.77], "Si102": [-0.77, 1.58, -1.13], "Ge106": [0.4, -1.73, -1.15], "Si127": [1.51, 0.49, 1.4], "Si136": [-1.06, -2.25, 2.48], "Ge111": [-3.33, -1.16, 0.02], "Si132": [-2.21, 1.13, 2.51], "Si97": [1.07, 2.26, -2.59], "Si114": [3.44, 1.13, 0.06], "Si94": [2.29, -1.26, -2.66], "Si112": [-1.26, 3.6, -0.02], "Si137": [1.23, 2.41, 2.73], "Si92": [-2.47, 1.18, -2.73], "Si134": [2.46, -1.22, 2.73], "Si96": [-1.26, -2.47, -2.73], "Si113": [1.23, -3.7, -0.03], "Si104": [4.13, -0.62, -1.35]}, "PBEsol's initial-state changes of the near atoms' lines, with no hole, eV": {"Si121 2p": 0.42, "Si102 2p": -0.47, "Ge106 2p": -0.8, "Si127 2p": -0.48, "Si136 2p": -0.45, "Ge111 2p": -0.7, "Si132 2p": -0.51, "Si97 2p": -0.24, "Si114 2p": -0.25, "Si94 2p": -0.37, "Si112 2p": -0.52, "Si137 2p": -0.56, "Si92 2p": -0.52, "Si134 2p": -0.54, "Si96 2p": -0.59, "Si113 2p": -0.56, "Si104 2p": -0.41}}], "agreement_of_the_functionals_on_the_changes": {"margin": 0.1, "all methods": {"on_each_atom's_sign": {"agree": 7, "disagree": 0, "too_close_to_tell": 2}, "on_each_pair's_order": {"agree": 27, "disagree": 0, "too_close_to_tell": 9}}, "r²SCAN against HSE06": {"on_each_atom's_sign": {"agree": 7, "disagree": 0, "too_close_to_tell": 2}, "on_each_pair's_order": {"agree": 27, "disagree": 0, "too_close_to_tell": 9}, "mean_difference": -0.0322, "mean_absolute_difference_as_percent_of_the_mean_size": 7.7, "mean_absolute_difference_in_changes_between_atoms_as_percent_of_their_mean_size": 12.3}, "PBEsol against HSE06": {"on_each_atom's_sign": {"agree": 6, "disagree": 0, "too_close_to_tell": 1}, "on_each_pair's_order": {"agree": 17, "disagree": 0, "too_close_to_tell": 4}, "mean_difference": 0.0457, "mean_absolute_difference_as_percent_of_the_mean_size": 19.3, "mean_absolute_difference_in_changes_between_atoms_as_percent_of_their_mean_size": 25.1}}, "median minutes for one hole on 32 CPUs, with each functional starting from the last one's orbitals": {"PBEsol": 4.6, "r²SCAN": 7.6, "HSE06": 29.2}, "run_times": ["single points of the ground state in VASP, in PBEsol, then r²SCAN, then HSE06, 4 runs (239 to 240 atoms): 3,026 to 6,569 s each on 32 vCPUs (AMD EPYC, Intel Xeon).", "single points with a core hole in VASP, in PBEsol, then r²SCAN, then HSE06, 15 runs (239 to 240 atoms): 1,613 to 14,049 s each on 32 vCPUs (AMD EPYC, Intel Xeon).", "single points with a core hole in VASP, in PBEsol, then r²SCAN, 3 runs (239 atoms): 473 to 974 s each on 32 vCPUs (AMD EPYC).", "single points with a core hole and no empty bands in VASP, from PBEsol's ground state, in PBEsol (239 atoms): 482 s on 32 vCPUs (AMD EPYC)."]}